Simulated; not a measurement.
{"formula": "Ta2Mn", "space_group": "Cmcm", "property": "optical response and colour of a metal", "method": {"name": "r²SCAN", "program": "dft", "known_error": "In our tests on 21 metals, its reflectance near 633 nm missed the measured one by 4 percentage points in the median, but by 19 to 28 in copper, TiN and AuAl₂, and in an earlier test by 38 in VN."}, "notes": ["The spectrum is that of independent particles, without local fields or spin–orbit coupling. The free electrons' damping isn't calculated, but taken as 0.1 eV. The transitions between bands are smeared by 0.1 eV, and their lifetimes, which would smooth peaks and dips, are left out.", "A reflectance is a flat surface's at normal incidence, and the colour is that of its mirror reflection in daylight. They and ε are means over polarisations. The film is free-standing and has that mean ε, and the sunlight is AM1.5G. The sphere is far smaller than the wavelength, and a value for a range is a mean over photon energy.", "The lowest plasmon is taken as the first energy at which ε₁ rises through zero with an ε₂ under 2, or under 5 if that zero is sharp. The strongest peak of energy loss can lie far higher. Over 8 eV ε₁ often grazes zero, so the plasmon can be many eV wide, and another zero could have counted. Its energy hasn't been tested against measurement."], "caution": "The crystal's structure or ground state is in some doubt; see the notes after the results.", "structure": {"cell": {"a": 3.123, "b": 13.391, "c": 4.436}, "sites": [["Ta", "4c", 0, 0.0764, 0.25], ["Ta", "4c", 0, 0.7587, 0.25], ["Mn", "4c", 0, 0.4195, 0.25]], "relaxed_in": "r²SCAN", "starting_structure": "a calculated one from the Alexandria database"}, "values": {"unscreened_plasma_energy_of_free_electrons_eV": 4.9, "least_unscreened_plasma_energy_over_polarisations_eV": 3.6, "polarisation_of_plasmon_and_onset": "along c", "lowest_plasmon_eV": 22.03, "interband_onset_eV": null, "reflectance_percent": {"450 nm": 60, "550 nm": 60, "633 nm": 60, "650 nm": 60}, "permittivity_at_633_nm": {"ε1": 5.2, "ε2": 34}, "interband_ε2": {"0.5 eV": 29, "0.75 eV": 35, "1 eV": 36, "1.25 eV": 37, "1.5 eV": 37, "2 eV": 33, "3 eV": 24, "5 eV": 13}, "colour_CIELAB": {"L*": 82, "a*": 0, "b*": 0, "C*": 0}, "sunlight_absorbed_by_an_opaque_piece_percent": 39, "daylight_through_a_10_nm_film_percent": 13, "width_of_hyperbolic_range_eV": 0.0, "absorption_of_a_small_sphere_in_water_um2_per_um3": {"400 to 700 nm": 9.0, "700 to 1350 nm": 3.3}, "mean_interband_ε2_from_800_to_2500_nm": 35}, "ground_state": {"method": "r²SCAN", "program": "dft", "energy_above_hull_meV_per_atom": 59, "magnetic_order": "none"}, "notes_on_the_results": {"notes": ["The free electrons' plasma energy is 4.90 eV (5.3 along a, 3.6 along b and 5.6 along c). The plasmon is given for light polarised along c, where the crystal conducts best. That polarisation's ε₁ first rises through zero at 0.87 eV, but with an ε₂ of 31 that is too damped to count as a plasmon. The lowest zero that is sharp, or has little loss, is the plasmon at 22.03 eV.", "Up to 8 eV, the mean ε₂ of the transitions between bands has a local peak of 37 at 1.4 eV. For light polarised along c, the ε₂ of the transitions between bands is already over 1 at 0.3 eV, the lowest energy that is looked at, so no onset is given. A clear window, in which it stays under 1 just above the plasmon, is looked for only where the plasmon lies under 5 eV.", "At 633 nm, depending on the polarisation, it reflects 60% along a, 60% along b and 58% along c, a contrast of 2 points.", "The absorption of a small sphere of it in water has no strong, clear peak between 0.5 and 5 eV, but rises to 41 μm² per μm³ by 5 eV. The sphere's plasmon needs ε₁ near −3.5 and a small ε₂.", "From 0.50 eV to 0.86 eV, ε₁ is negative for one polarisation and positive for another, and that is the widest of several such stretches. But to count as hyperbolic it has to be larger in size than ε₂ in both, and no such range is 0.05 eV wide. Within that stretch it comes nearest at 0.64 eV, where ε is −15 + 36i along a, 17 + 56i along b and −31 + 36i along c.", "The remaining notes are on the crystal's structure and ground state.", "Another structure of this formula, one from Alexandria in space group I4/mmm, lies 41 meV per atom below the crystal."]}, "run_times": {"this_property": ["r²SCAN single point with independent-particle optics (6 atoms, 750 k-points, 101 bands, k·p interpolation between the k-points): 64 s on 4 vCPUs (Intel Xeon)."]}}